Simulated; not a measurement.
{"material": "amorphous Ge₁₈S₅₈Se₂₄", "nominal_atomic_percent": {"Ge": 18.0, "S": 58.0, "Se": 24.0}, "how_its_cells_were_made": "A learned potential (a NEP) cooled 6 melts of about 100 atoms (starting temperature 1200 K) at 0.7 K/ps, under 0.3 GPa, and another, PET-MAD, annealed them. VASP, in r²SCAN+rVV10 without spin, then relaxed each glass's atoms and volume at 0 K. The melts were cooled under a load, which was chosen to bring six trial glasses near their measured densities. So fast a quench leaves more disorder than a real glass has, and the composition may really crystallise or unmix.", "cell": "Number 3 of 6. One cell's values scatter about the glass's.", "atoms_in_the_cell": {"Ge": 18, "S": 58, "Se": 24}, "structure": {"method": "A learned potential's quench, last relaxed in r²SCAN+rVV10 by our DFT code.", "cubic_cell_side_angstrom": 14.076, "positions_angstrom": {"Ge": [[13.48, 8.72, 0.59], [11.36, 8.8, 8.22], [12.23, 12.1, 8.19], [3.1, 3.82, 9.52], [6.63, 12.64, 5.09], [10.4, 0.04, 10.47], [0.28, 0.2, 6.59], [2.91, 13.3, 12.99], [3.03, 6.75, 8.89], [11.18, 11.25, 1.17], [12.08, 0.13, 13.49], [0.4, 6.51, 11.06], [8.04, 9.22, 9.83], [4.74, 9.75, 8.9], [11.8, 6.2, 13.19], [7.59, 5.72, 1.68], [6.94, 1.76, 5.82], [10.81, 3.09, 12.16]], "S": [[2.32, 3.15, 3.27], [8.19, 14.01, 10.92], [4.0, 5.6, 10.55], [12.68, 6.98, 7.96], [12.5, 7.47, 11.49], [1.46, 8.05, 9.82], [2.98, 11.13, 8.82], [11.71, 10.12, 3.03], [2.1, 1.48, 6.89], [6.41, 13.95, 6.89], [6.66, 7.63, 10.55], [1.92, 0.07, 3.88], [11.19, 2.11, 10.18], [9.53, 7.77, 8.99], [0.81, 12.8, 4.97], [3.17, 6.23, 3.92], [8.8, 12.35, 4.75], [12.13, 0.8, 4.15], [2.95, 4.86, 2.4], [12.51, 1.42, 6.02], [5.39, 3.24, 6.55], [8.94, 11.58, 1.28], [6.69, 4.52, 7.59], [10.31, 13.18, 8.46], [2.33, 11.6, 0.23], [12.36, 13.14, 1.34], [5.72, 13.8, 3.39], [6.97, 8.62, 13.96], [9.42, 4.71, 11.49], [4.47, 2.06, 9.92], [12.57, 4.12, 13.08], [10.83, 4.73, 4.45], [3.84, 0.81, 0.23], [8.04, 3.2, 8.35], [12.47, 10.28, 9.47], [3.72, 12.94, 9.45], [12.42, 6.84, 1.15], [8.97, 7.41, 4.86], [1.19, 3.23, 10.57], [9.39, 4.34, 1.56], [5.45, 10.76, 5.42], [14.01, 4.68, 9.84], [8.91, 2.48, 6.6], [9.8, 5.8, 5.86], [12.82, 2.38, 2.77], [12.2, 11.44, 6.07], [3.82, 11.0, 4.2], [9.55, 6.13, 12.99], [5.14, 2.68, 11.77], [4.25, 8.04, 7.55], [7.02, 1.33, 3.59], [14.04, 13.32, 8.58], [3.63, 2.51, 13.17], [1.41, 8.33, 13.66], [11.73, 12.85, 11.75], [0.1, 7.77, 6.84], [9.53, 3.49, 3.42], [5.33, 7.45, 0.15]], "Se": [[6.16, 5.42, 13.86], [1.43, 6.18, 13.2], [1.44, 7.63, 3.68], [0.12, 3.63, 3.79], [2.54, 4.9, 7.47], [6.78, 7.16, 4.9], [4.42, 10.81, 0.55], [0.05, 1.34, 13.25], [13.87, 10.05, 2.53], [8.56, 10.69, 3.28], [9.3, 10.49, 11.4], [10.18, 1.5, 13.81], [10.6, 9.92, 6.29], [4.05, 9.59, 2.49], [6.86, 10.7, 8.38], [13.64, 6.89, 4.82], [1.11, 14.04, 11.68], [8.34, 8.01, 1.56], [8.08, 12.27, 12.28], [11.96, 10.02, 13.38], [4.95, 8.92, 11.12], [6.45, 5.19, 3.69], [3.48, 0.48, 5.4], [4.65, 12.69, 11.45]]}}, "density": {"method": "The volume that VASP's r²SCAN+rVV10 gave after the learned potential's quench.", "known_error": "It was about 4% under the measured density in 32 chalcogenide glasses and films.", "g_per_cm3": 3.01}, "thermal_conductivity": {"method": "Calculated by the harmonic theory of Allen and Feldman, in r²SCAN+rVV10 without spin, by our plane-wave PAW DFT code. That relaxed the cell's atoms again at its volume, to 0.003 eV/Å, and found its force constants by perturbation theory, at 300 eV and Γ. They were interpolated to 4×4×4 wavevectors, with the long-ranged forces of the Born charges. A mode's diffusivity sums its couplings to the others by the heat flux, and we gave that sum's delta function a Gaussian's standard deviation of 0.56 meV, which is four spacings of the lower half of the modes. The modes have Bose–Einstein statistics, and the structure is frozen at every temperature. Anharmonicity, the long free paths of sound waves, any electrons' heat and a film's interfaces are left out.", "known_error": "It usually reads low, and it failed its check on changes. For about 35 chalcogenide glasses and films at room temperature, it gave a median of about 0.75 of the measured value, and 0.6 to 1.15 for eight in ten. Most bulk selenides read about 0.7, as did Ge₂Sb₂Te₅, the best-measured film, while one laboratory's films and two Te-rich glasses mostly read high. It followed the changes among bulk Ge–Ga–Se glasses, but among like tellurides it did worse than assuming none. Other temperatures are unchecked, and many such glasses soften or crystallise below 600 K.", "at_300_k_w_per_m_k": 0.141, "along_x_y_and_z_at_300_k_w_per_m_k": [0.135, 0.183, 0.106], "by_temperature_w_per_m_k": {"100 K": 0.123, "150 K": 0.132, "200 K": 0.137, "250 K": 0.14, "300 K": 0.141, "400 K": 0.143, "500 K": 0.144, "600 K": 0.145}}, "dielectric_response": {"method": "Perturbation theory in r²SCAN+rVV10 by our DFT code, on one shifted k-point, with the ions' part from the harmonic modes at Γ. One soft mode can dominate that part in a cell.", "known_error": "These weren't checked against measurements, and defect levels in a quenched cell's gap can inflate them. In 99 chalcogenide cells the electronic constant was a median 6% above that of a method in VASP, and the static one 9%.", "electronic_dielectric_constant": 5.05, "static_dielectric_constant": 6.18, "mean_born_charges_e": {"Ge": 2.43, "S": -0.66, "Se": -0.22}}, "run_times": ["r²SCAN+rVV10 relaxation, perturbation theory with a field and Allen–Feldman sums in our DFT code (100 atoms): 692 s on 16 vCPUs (AMD EPYC)."]}